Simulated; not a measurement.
{"formula": "K2Fe(SO4)2·6H2O", "space_group": "P2_1/c", "property": "magnetic ordering temperature, exchange couplings and magnons", "method": {"name": "r²SCAN+U (U = 2.5 eV on Fe) fit to collinear orders' energies, with a classical Monte Carlo", "program": "The DFT code and UppASD 6.0.2", "known_error": "On oxides and fluorides with a U it was mostly too low, and came within a quarter of the measured ordering temperature for 7 of 9 in our first test but only 1 of 11 in a second, where it gave 0.1 to 2 times the measured one, and it was far too high for a ferromagnetic iodide."}, "notes": ["These values belong to the calculated collinear order, which may well not be the real one, and another order would have others.", "The couplings are from the energies of collinear orders, with the relaxed crystal held. 13 runs were made, in cells of up to 124 atoms. The k-meshes have 8 to 20 points.", "The model leaves out anisotropy, which can hold a collinear order against a small gain.", "The Curie–Weiss temperature is much rougher than an ordering temperature, and can have the wrong sign where couplings compete.", "A coupling's neighbours are the number of such pairs that an atom of its first site has, on average.", "With the same couplings, quantum spins S would have mean-field and Curie–Weiss temperatures (S + 1)/S times as large as these classical ones.", "With a U the couplings and magnons may still be too strong. Classical spins order too low, which can hide that in the temperature.", "The remaining notes are on the crystal's structure and ground state.", "In our tests on oxides, the gap in r²SCAN with a U missed measured ones by 0.5 eV on average, and was about as often too wide as too narrow.", "r²SCAN+U can choose the wrong magnetic order, or give one to a crystal that really has none."], "caution": "Some of these results are doubtful; see the notes after them.", "values": {"curie_temperature_K": null, "mean_field_temperature_K": null, "curie_weiss_temperature_K": 0.037, "model_keeps_the_order": false, "magnon_bandwidth_meV": null, "mean_spins_with_what_they_induce_μB": {"Fe": 4.0}, "chief_couplings": [{"pair": "Fe–Fe", "distance_Å": 6.19, "neighbours": 2, "J_meV": 0.02}, {"pair": "Fe–Fe", "distance_Å": 7.56, "neighbours": 4, "J_meV": -0.01}, {"pair": "Fe–Fe", "distance_Å": 8.99, "neighbours": 2, "J_meV": 0.0}, {"pair": "Fe–Fe", "distance_Å": 9.06, "neighbours": 4, "J_meV": 0.0}]}, "structure": {"cell": {"a": 6.19, "b": 12.146, "c": 8.995, "beta": 103.9}, "sites": [["K", "4e", 0.3427, 0.1579, 0.634], ["Fe", "2a", 0, 0, 0], ["H", "4e", -0.0054, 0.194, 0.8528], ["H", "4e", 0.0779, 0.6035, 0.774], ["H", "4e", 0.099, 0.1245, 0.2579], ["H", "4e", 0.3263, 0.0894, 0.2234], ["H", "4e", 0.3325, 0.6472, 0.5267], ["H", "4e", 0.3375, 0.5629, 0.3939], ["S", "4e", 0.2767, 0.6331, 0.0868], ["O", "4e", 0.0283, 0.119, 0.8246], ["O", "4e", 0.0531, 0.6691, 0.1018], ["O", "4e", 0.1761, 0.1162, 0.1755], ["O", "4e", 0.2582, 0.5736, 0.9413], ["O", "4e", 0.2986, 0.5704, 0.4932], ["O", "4e", 0.38, 0.5587, 0.2157], ["O", "4e", 0.4238, 0.7306, 0.093]], "relaxed_in": "r²SCAN+U (U = 2.5 eV on Fe)", "starting_structure": "a measured one from the Crystallography Open Database"}, "ground_state": {"method": "r²SCAN+U", "program": "dft", "energy_above_hull_meV_per_atom": 0, "magnetic_order": "ferromagnetic", "kind_of_order_is_decided_in_this_method": false}, "notes_on_the_results": {"notes": ["They are fitted to E = −Σ J e·e over pairs of unit vectors, so a positive J favours parallel spins. There are 4 couplings, out to 9.1 Å, which take in those of longer bonds. The fit misses the energies by 0.00 meV per spin, where those energies span 0.06 meV per spin.", "All of one atom's couplings add up to: Fe +0.01 meV.", "Cooled in UppASD, the model ends in another collinear order, 0.02 meV per spin below this order. That gain is 82.6% of the cooled state's energy. In that state the Fe–Fe pairs at 7.56 Å that are parallel in this order have a mean cosine of −1.00, and the Fe–Fe pairs at 9.06 Å that are parallel in this order have a mean cosine of −1.00.", "In a classical Monte Carlo (UppASD) the cooled state orders at 0.14 K, against 0.21 K in mean field. Since that state isn't the collinear order that was calculated, neither of its temperatures is given as a value.", "The remaining notes are on the crystal's structure and ground state.", "The magnetic order is undecided, since the lowest states are too close to rank with confidence."]}, "run_times": {"this_property": ["r²SCAN+U single point, 13 runs (spin-polarised): from 21 s (62 atoms, 20 k-points) to 49 s (124 atoms, 10 k-points) on 16 vCPUs, summing to 7.5 min.", "UppASD, classical Heisenberg Monte Carlo temperature scan with the model's ground state (2 spins and 12 couplings per cell, supercells of some thousands of spins): 21 s on 16 vCPUs (Intel Xeon).", "Together these used 2.1 vCPU-hours."]}}